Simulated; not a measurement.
{"formula": "YFe2", "space_group": "Fd-3m", "property": "formation and cohesive energy", "units": {"formation energy": "eV per atom", "cohesive energy": "eV per atom"}, "notes": ["These energies are for 0 K, without zero-point motion, and without spin–orbit coupling unless their method names it.", "The starting structure is a calculated one from the Materials Project, with 6 atoms in the primitive cell.", "Each ground state has the lowest of a few collinear magnetic orders, which needn't be the real crystal's.", "A method without structure_from relaxed the crystal itself. Its time sums all of its runs on this crystal, with any search of magnetic orders. A method with structure_from starts from that ground state, whose runs its time leaves out, and so does one with relaxed_again_from, which then relaxes the crystal by its own method. Runs on elements and free atoms, which many crystals share, are mostly left out too. Machines differ, so like runs' times can differ severalfold. K-points are counted before symmetry."], "calculated": {"learned potentials": [{"method": "MACE-MPA-0 (a learned potential that was trained on PBE), at its own relaxed structure and not DFT's", "program": "UPET 0.3.1; MACE 0.3.16; ASE 3.30", "values": {"formation energy": -0.066}, "vCPU_hours": 0.56, "longest_run": "The learned potentials MACE-MPA-0, PET-MAD, PET-OMat and PET-OMATPES, relaxation in each (30 atoms): 62 s on 4 vCPUs (AMD EPYC)", "time_is_shared_with": ["PET-OMATPES", "PET-OMat"]}, {"method": "PET-OMat (a learned potential that was trained on PBE), at its own relaxed structure and not DFT's", "program": "UPET 0.3.1; MACE 0.3.16; ASE 3.30", "values": {"formation energy": -0.04}, "vCPU_hours": 0.56, "longest_run": "The learned potentials MACE-MPA-0, PET-MAD, PET-OMat and PET-OMATPES, relaxation in each (30 atoms): 62 s on 4 vCPUs (AMD EPYC)", "time_is_shared_with": ["PET-OMATPES", "MACE-MPA-0"]}, {"method": "PET-OMATPES (a learned potential that was trained on r²SCAN), at its own relaxed structure and not DFT's", "program": "UPET 0.3.1; MACE 0.3.16; ASE 3.30", "notes": ["In our tests against r²SCAN, PET-OMATPES's formation energies were typically 0.1 eV too high for each Fe (with a scatter of 0.15)."], "values": {"formation energy": 0.029}, "vCPU_hours": 0.56, "longest_run": "The learned potentials MACE-MPA-0, PET-MAD, PET-OMat and PET-OMATPES, relaxation in each (30 atoms): 62 s on 4 vCPUs (AMD EPYC)", "time_is_shared_with": ["PET-OMat", "MACE-MPA-0"]}], "the local density approximation": [{"method": "LDA", "program": "our DFT code", "notes": ["Its PAW files were made for PBE, and in tests two programs' LDA formation energies typically differed by 0.01 eV per atom, and by 0.02 in oxides."], "values": {"formation energy": -0.018}, "magnetic_order": "ferromagnetic", "vCPU_hours": 1.2, "longest_run": "Our DFT code, LDA relaxation (12 atoms, 256 k-points, spin-polarised, 6 steps): 3.4 min on 16 vCPUs (Intel Xeon)"}], "GGAs": [{"method": "BLYP", "program": "our DFT code", "values": {"formation energy": -0.119}, "magnetic_order": "ferromagnetic", "vCPU_hours": 0.6, "longest_run": "Our DFT code, BLYP relaxation (12 atoms, 196 k-points, spin-polarised, 8 steps): 43 s on 16 vCPUs (AMD EPYC)"}, {"method": "PBE", "program": "VASP 6.6.1", "values": {"formation energy": -0.068}, "magnetic_order": "ferromagnetic"}, {"method": "PBE", "program": "our DFT code", "values": {"formation energy": -0.068}, "magnetic_order": "ferromagnetic", "vCPU_hours": 0.45, "longest_run": "Our DFT code, PBE relaxation (12 atoms, 242 k-points, spin-polarised, 7 steps): 35 s on 16 vCPUs (AMD EPYC)"}, {"method": "PBEsol", "program": "our DFT code", "values": {"formation energy": -0.055}, "magnetic_order": "ferromagnetic", "vCPU_hours": 0.33, "longest_run": "Our DFT code, PBEsol single point (12 atoms, 256 k-points, spin-polarised, light settings): 30 s on 4 vCPUs (AMD EPYC)", "notes_on_the_results": {"notes": ["Its formation energy is from hcp Y (space group P6_3/mmc) and hcp Fe (space group P6_3/mmc, antiferromagnetic in PBEsol, unlike the real metal; PBEsol puts this form 37 meV per atom lower than bcc Fe)."]}}, {"method": "PBEsol", "program": "VASP 6.6.1", "values": {"formation energy": -0.057}, "magnetic_order": "ferromagnetic", "notes_on_the_results": {"notes": ["Its formation energy is from hcp Y (space group P6_3/mmc) and hcp Fe (space group P6_3/mmc, antiferromagnetic in PBEsol, unlike the real metal; PBEsol puts this form 36 meV per atom lower than bcc Fe)."]}}, {"method": "revPBE", "program": "our DFT code", "values": {"formation energy": -0.059}, "magnetic_order": "ferromagnetic", "vCPU_hours": 0.54, "longest_run": "Our DFT code, revPBE single point (12 atoms, 500 k-points, spin-polarised): 47 s on 4 vCPUs (AMD EPYC)"}, {"method": "RPBE", "program": "our DFT code", "values": {"formation energy": -0.058}, "magnetic_order": "ferromagnetic", "vCPU_hours": 0.53, "longest_run": "Our DFT code, RPBE single point (12 atoms, 500 k-points, spin-polarised): 33 s on 4 vCPUs (AMD EPYC)"}], "GGAs with dispersion forces": [{"method": "BEEF-vdW", "program": "VASP 6.6.1", "values": {"formation energy": -0.078}, "magnetic_order": "ferromagnetic"}, {"method": "PBE+D3", "program": "our DFT code", "values": {"formation energy": -0.098}, "magnetic_order": "ferromagnetic", "vCPU_hours": 0.33, "longest_run": "Our DFT code, PBE+D3 single point (12 atoms, 500 k-points, spin-polarised): 33 s on 4 vCPUs (AMD EPYC)"}, {"method": "rev-vdW-DF2", "program": "VASP 6.6.1", "values": {"formation energy": -0.097}, "magnetic_order": "ferromagnetic"}, {"method": "revPBE+D3", "program": "our DFT code", "values": {"formation energy": -0.102}, "magnetic_order": "ferromagnetic", "vCPU_hours": 0.35, "longest_run": "Our DFT code, revPBE+D3 single point (12 atoms, 500 k-points, spin-polarised): 30 s on 4 vCPUs (AMD EPYC)"}, {"method": "rVV10", "program": "VASP 6.6.1", "values": {"formation energy": -0.081}, "magnetic_order": "ferromagnetic"}, {"method": "vdW-DF-cx", "program": "VASP 6.6.1", "values": {"formation energy": -0.086}, "magnetic_order": "ferromagnetic"}, {"method": "vdW-DF2", "program": "VASP 6.6.1", "values": {"formation energy": -0.134}, "magnetic_order": "ferromagnetic"}, {"method": "vdW-DF3-opt2", "program": "VASP 6.6.1", "values": {"formation energy": -0.102}, "magnetic_order": "ferromagnetic"}, {"method": "BEEF-vdW, with its ensemble's spread", "program": "VASP 6.6.1", "relaxed_again_from": "r²SCAN", "magnetic_order_of_its_ground_state": "ferrimagnetic", "uncertainty_of_the_calculation": {"formation energy": 0.07}, "values": {"formation energy": -0.078}}], "meta-GGAs": [{"method": "LAK", "program": "VASP 6.6.1", "values": {"formation energy": 0.088}, "magnetic_order": "ferrimagnetic", "notes_on_the_results": {"notes": ["Its formation energy is from hcp Y (space group P6_3/mmc, ferromagnetic in LAK, unlike the real metal) and ferromagnetic bcc Fe (space group Im-3m)."]}}, {"method": "MS2", "program": "VASP 6.6.1", "notes": ["In our tests on magnetic metals, MS2's runs in VASP on one structure settled in states up to 0.17 eV per atom apart."], "values": {"formation energy": 0.07}, "magnetic_order": "ferromagnetic", "notes_on_the_results": {"notes": ["Its formation energy is from hcp Y (space group P6_3/mmc, ferromagnetic in MS2, unlike the real metal) and ferromagnetic bcc Fe (space group Im-3m)."]}}, {"method": "revTPSS", "program": "VASP 6.6.1", "notes": ["In our tests this functional took one or more elements, which it isn't run on, to energies that seem too low by over 0.1 eV per atom. A compound could do the same."], "values": {"formation energy": 0.006}, "magnetic_order": "ferromagnetic"}, {"method": "r²SCAN", "program": "our DFT code", "values": {"formation energy": 0.042, "cohesive energy": 4.44}, "magnetic_order": "ferrimagnetic", "vCPU_hours": 0.41, "longest_run": "Our DFT code, r²SCAN single point (12 atoms, 500 k-points, spin-polarised): 64 s on 4 vCPUs (Intel Xeon 6975P-C)", "notes_on_the_results": {"notes": ["Its formation energy is from hcp Y (space group P6_3/mmc, ferromagnetic in r²SCAN, unlike the real metal; the moments lower it by about 40 meV per atom) and ferromagnetic bcc Fe (space group Im-3m)."]}}, {"method": "r²SCAN", "program": "VASP 6.6.1", "values": {"formation energy": 0.047, "cohesive energy": 4.44}, "magnetic_order": "ferrimagnetic", "notes_on_the_results": {"notes": ["Its formation energy is from hcp Y (space group P6_3/mmc, ferromagnetic in r²SCAN, unlike the real metal; the moments lower it by about 40 meV per atom) and ferromagnetic bcc Fe (space group Im-3m)."]}}, {"method": "r²SCAN", "program": "ABINIT 10.8.3", "values": {"formation energy": 0.042}, "magnetic_order": "ferrimagnetic", "notes_on_the_results": {"notes": ["Its formation energy is from hcp Y (space group P6_3/mmc, ferromagnetic in r²SCAN, unlike the real metal; the moments lower it by about 40 meV per atom) and ferromagnetic bcc Fe (space group Im-3m)."]}}, {"method": "r²SCAN+D3", "program": "our DFT code", "values": {"formation energy": 0.03}, "magnetic_order": "ferrimagnetic", "vCPU_hours": 0.41, "longest_run": "Our DFT code, r²SCAN+D3 single point (12 atoms, 216 k-points, spin-polarised, light settings): 28 s on 4 vCPUs (AMD EPYC)", "notes_on_the_results": {"notes": ["Its formation energy is from hcp Y (space group P6_3/mmc, ferromagnetic in r²SCAN+D3, unlike the real metal; the moments lower it by about 40 meV per atom) and ferromagnetic bcc Fe (space group Im-3m)."]}}, {"method": "r²SCAN+D4", "program": "our DFT code", "values": {"formation energy": 0.045}, "magnetic_order": "ferrimagnetic", "vCPU_hours": 0.71, "longest_run": "Our DFT code, r²SCAN+D4 relaxation (12 atoms, 245 k-points, spin-polarised, 6 steps): 43 s on 16 vCPUs (Intel Xeon)", "notes_on_the_results": {"notes": ["Its formation energy is from hcp Y (space group P6_3/mmc, ferromagnetic in r²SCAN+D4, unlike the real metal; the moments lower it by about 40 meV per atom) and ferromagnetic bcc Fe (space group Im-3m)."]}}, {"method": "r²SCAN+rVV10", "program": "our DFT code", "values": {"formation energy": 0.04, "cohesive energy": 4.69}, "magnetic_order": "ferrimagnetic", "vCPU_hours": 0.48, "longest_run": "Our DFT code, r²SCAN+rVV10 relaxation (12 atoms, 245 k-points, spin-polarised, 5 steps): 33 s on 16 vCPUs (AMD EPYC)", "notes_on_the_results": {"notes": ["Its formation energy is from hcp Y (space group P6_3/mmc, ferromagnetic in r²SCAN+rVV10, unlike the real metal; the moments lower it by about 40 meV per atom) and ferromagnetic bcc Fe (space group Im-3m)."]}}], "hybrid functionals": [{"method": "B3LYP", "program": "our DFT code", "values": {"formation energy": 0.057}, "magnetic_order": "ferrimagnetic", "vCPU_hours": 13, "longest_run": "Our DFT code, B3LYP relaxation (12 atoms, 64 k-points, spin-polarised, 7 steps): 25 min on 16 vCPUs (AMD EPYC)", "notes_on_the_results": {"notes": ["Its relaxed structure has space group R3m.", "Its formation energy is from hcp Y (space group P6_3/mmc, antiferromagnetic in the lowest state that our search found in B3LYP, unlike the real metal) and ferromagnetic bcc Fe (space group Im-3m)."]}}, {"method": "HSE06", "program": "our DFT code", "values": {"formation energy": 0.109}, "magnetic_order": "ferrimagnetic", "vCPU_hours": 7.5, "longest_run": "Our DFT code, HSE06 relaxation (12 atoms, 64 k-points, spin-polarised, 6 steps): 17 min on 16 vCPUs (Intel Xeon)", "notes_on_the_results": {"notes": ["Its formation energy is from hcp Y (space group P6_3/mmc, ferromagnetic in the lowest state that our search found in HSE06, unlike the real metal; the moments lower it by about 50 meV per atom) and ferromagnetic bcc Fe (space group Im-3m)."]}}, {"method": "HSE06+D3", "program": "our DFT code", "values": {"formation energy": 0.08}, "magnetic_order": "ferrimagnetic", "vCPU_hours": 8.8, "longest_run": "Our DFT code, HSE06+D3 relaxation (12 atoms, 64 k-points, spin-polarised, 6 steps): 17 min on 16 vCPUs (Intel Xeon)", "notes_on_the_results": {"notes": ["Its formation energy is from hcp Y (space group P6_3/mmc, antiferromagnetic in the lowest state that our search found in HSE06+D3, unlike the real metal) and ferromagnetic bcc Fe (space group Im-3m)."]}}, {"method": "HSEsol", "program": "our DFT code", "values": {"formation energy": 0.126}, "magnetic_order": "ferrimagnetic", "vCPU_hours": 6.0, "longest_run": "Our DFT code, HSEsol relaxation (12 atoms, 64 k-points, spin-polarised, 6 steps): 11 min on 16 vCPUs (AMD EPYC)", "notes_on_the_results": {"notes": ["Its formation energy is from hcp Y (space group P6_3/mmc, ferromagnetic in the lowest state that our search found in HSEsol, unlike the real metal) and ferromagnetic bcc Fe (space group Im-3m)."]}}, {"method": "PBE0", "program": "our DFT code", "values": {"formation energy": 0.108}, "magnetic_order": "ferrimagnetic", "vCPU_hours": 19, "longest_run": "Our DFT code, PBE0 relaxation (12 atoms, 64 k-points, spin-polarised, 7 steps): 31 min on 16 vCPUs (AMD EPYC)", "notes_on_the_results": {"notes": ["Its formation energy is from hcp Y (space group P6_3/mmc, ferromagnetic in the lowest state that our search found in PBE0, unlike the real metal) and ferromagnetic bcc Fe (space group Im-3m)."]}}, {"method": "r²SCAN0", "program": "our DFT code", "values": {"formation energy": 0.113}, "magnetic_order": "ferrimagnetic, undecided", "vCPU_hours": 24, "longest_run": "Our DFT code, r²SCAN0 relaxation (12 atoms, 64 k-points, spin-polarised, 9 steps): 41 min on 16 vCPUs (AMD EPYC)", "notes_on_the_results": {"notes": ["Its formation energy is from hcp Y (space group P6_3/mmc, antiferromagnetic in the lowest state that our search found in r²SCAN0, unlike the real metal) and ferromagnetic bcc Fe (space group Im-3m)."]}}, {"method": "r²SCANh", "program": "our DFT code", "values": {"formation energy": 0.1}, "magnetic_order": "ferrimagnetic", "vCPU_hours": 12, "longest_run": "Our DFT code, r²SCANh relaxation (12 atoms, 64 k-points, spin-polarised, 6 steps): 22 min on 16 vCPUs (Intel Xeon)", "notes_on_the_results": {"notes": ["Its formation energy is from hcp Y (space group P6_3/mmc, ferromagnetic in the lowest state that our search found in r²SCANh, unlike the real metal; the moments lower it by about 75 meV per atom) and ferromagnetic bcc Fe (space group Im-3m)."]}}], "the RPA": [{"method": "RPA", "program": "VASP 6.6.1", "structure_from": "r²SCAN", "magnetic_order_of_its_ground_state": "ferrimagnetic", "uncertainty_of_the_calculation": {"formation energy": 0.06, "cohesive energy": 0.42}, "notes": ["In our two tests on magnetic alloys the RPA was no surer than r²SCAN.", "The RPA's orbitals, r²SCAN's and not PBEsol's, were chosen here partly because they matched measured energies and volumes slightly better, in tests that may have included this crystal."], "values": {"formation energy": -0.05, "cohesive energy": 4.28}}]}, "without_a_value": [{"methods": ["SCAN in VASP"], "why": "Our set-up doesn't run it."}, {"methods": ["AM05 in VASP"], "why": "Our set-up doesn't run it."}, {"methods": ["optB86b-vdW in VASP"], "why": "It ran, and gave no value of this that we count. Its report says: Elemental Fe couldn't be calculated in optB86b-vdW, so there is no formation energy."}, {"methods": ["optB88-vdW in VASP"], "why": "Our set-up doesn't run it."}, {"methods": ["PBE+U in our DFT code"], "why": "Our set-up doesn't run it: PBE+U's Hubbard U and elements' energies were fitted to oxides, and don't hold in an alloy."}, {"methods": ["r²SCAN-L in VASP"], "why": "Our set-up doesn't run it."}, {"methods": ["OFR2 in VASP"], "why": "Our set-up doesn't run it."}, {"methods": ["AFQMC on cohesion, on r²SCAN in our DFT code"], "why": "Our set-up doesn't run it: As it's set up here, AFQMC walks closed shells at one k-point, so it takes only an insulator without moments, and this crystal isn't one."}, {"methods": ["diffusion Monte Carlo on cohesion, on r²SCAN in our DFT code"], "why": "Our set-up doesn't run it: As it's set up here, diffusion Monte Carlo takes only an insulator without moments, and this crystal isn't one."}]}